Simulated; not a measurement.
{"series": "Loss of L from HfF4L as a neutral molecule, in the gas", "what_changes": "the ligand L", "about": "These values are gathered from the members' own records, and the series may have further members that aren't given here. A pair of members is compared in the methods that have both. The methods disagree on it if two put it in opposite orders, each by more than any stated margin, and it's otherwise too close to tell if one is within that margin. Signs are counted likewise. A percentage is null where the mean size is within the margin. Agreement between methods doesn't show that they're right.", "quantities": [{"quantity": "the reaction's enthalpy at 298 K, in kJ/mol", "methods_and_checks": ["Single points, in Gaussian bases, on PBE0-D3(BJ) structures, with shared vibrational and spin–orbit terms. CCSD(T) is in a triple-zeta basis, with MP2's correction to quadruple zeta. A member may never have been made. The check that follows covers only the members that are marked as within it. On 25 measured binding enthalpies of neutral ligands (mostly CO on transition metals, and amines and ethers on group 13), ωB97M-V is off by a mean of 13 kJ/mol (12%), and misses the marks that were set beforehand."], "members": [{"member": "HfF4(C2H4) (L = C2H4, ethylene)", "ωB97M-V": 33.0, "PBE0-D3(BJ)": 29.4, "r²SCAN-D4": 32.3, "ωB97M(2)": 33.2, "CCSD(T)": 29.8}, {"member": "HfF4(CO) (L = CO, carbonyl)", "ωB97M-V": 27.5, "PBE0-D3(BJ)": 27.1, "r²SCAN-D4": 29.3, "ωB97M(2)": 30.3, "CCSD(T)": 27.3}, {"member": "HfF4(PH3) (L = PH3, phosphine)", "ωB97M-V": 39.3, "PBE0-D3(BJ)": 40.7, "r²SCAN-D4": 40.4, "ωB97M(2)": 42.3, "CCSD(T)": 39.2}, {"member": "HfF4(PMe3) (L = PMe3, trimethylphosphine)", "ωB97M-V": 85.1, "PBE0-D3(BJ)": 89.0, "r²SCAN-D4": 87.0, "ωB97M(2)": 88.1, "CCSD(T)": 83.3}, {"member": "HfF4(AsH3) (L = AsH3, arsine)", "ωB97M-V": 30.3, "PBE0-D3(BJ)": 29.9, "r²SCAN-D4": 29.0, "ωB97M(2)": 33.6, "CCSD(T)": 29.9}, {"member": "HfF4(NH3) (L = NH3, ammine)", "ωB97M-V": 99.8, "PBE0-D3(BJ)": 95.7, "r²SCAN-D4": 97.7, "ωB97M(2)": 100.8, "CCSD(T)": 99.3}, {"member": "HfF4(NH2Me) (L = NH2Me, methylamine)", "ωB97M-V": 111.1, "PBE0-D3(BJ)": 105.4, "r²SCAN-D4": 108.8, "ωB97M(2)": 113.4, "CCSD(T)": 112.3}, {"member": "HfF4(NHMe2) (L = NHMe2, dimethylamine)", "ωB97M-V": 116.6, "PBE0-D3(BJ)": 108.5, "r²SCAN-D4": 112.7, "ωB97M(2)": 119.9, "CCSD(T)": 119.1}, {"member": "HfF4(NMe3) (L = NMe3, trimethylamine)", "ωB97M-V": 118.1, "PBE0-D3(BJ)": 107.1, "r²SCAN-D4": 112.2, "ωB97M(2)": 122.1, "CCSD(T)": 121.2}, {"member": "HfF4(py) (L = py, pyridine)", "ωB97M-V": 108.9, "PBE0-D3(BJ)": 102.7, "r²SCAN-D4": 105.7, "ωB97M(2)": 111.8, "CCSD(T)": 110.1}, {"member": "HfF4(NCMe) (L = NCMe, acetonitrile)", "ωB97M-V": 75.8, "PBE0-D3(BJ)": 71.9, "r²SCAN-D4": 75.1, "ωB97M(2)": 77.2, "CCSD(T)": 75.8}, {"member": "HfF4(OH2) (L = OH2, aqua)", "ωB97M-V": 73.5, "PBE0-D3(BJ)": 67.1, "r²SCAN-D4": 72.6, "ωB97M(2)": 73.2, "CCSD(T)": 72.7}, {"member": "HfF4(OMe2) (L = OMe2, dimethyl ether)", "ωB97M-V": 88.3, "PBE0-D3(BJ)": 77.5, "r²SCAN-D4": 83.7, "ωB97M(2)": 90.5, "CCSD(T)": 91.1}, {"member": "HfF4(thf) (L = thf, tetrahydrofuran)", "ωB97M-V": 99.9, "PBE0-D3(BJ)": 89.5, "r²SCAN-D4": 95.4, "ωB97M(2)": 101.9, "CCSD(T)": 102.2}, {"member": "HfF4(SMe2) (L = SMe2, dimethyl sulfide)", "ωB97M-V": 73.9, "PBE0-D3(BJ)": 71.9, "r²SCAN-D4": 74.5, "ωB97M(2)": 76.1, "CCSD(T)": 72.3}], "agreement": {"margin": 4.0, "all methods": {"on_each_member's_sign": {"agree": 15, "disagree": 0}, "on_each_pair's_order": {"agree": 92, "disagree": 1, "too_close_to_tell": 12}}, "PBE0-D3(BJ) against ωB97M-V": {"on_each_member's_sign": {"agree": 15, "disagree": 0}, "on_each_pair's_order": {"agree": 92, "disagree": 0, "too_close_to_tell": 13}, "mean_difference": -4.51, "mean_absolute_difference_as_percent_of_the_mean_size": 6.6, "mean_absolute_difference_in_changes_between_members_as_percent_of_their_mean_size": 14.2}, "r²SCAN-D4 against ωB97M-V": {"on_each_member's_sign": {"agree": 15, "disagree": 0}, "on_each_pair's_order": {"agree": 93, "disagree": 0, "too_close_to_tell": 12}, "mean_difference": -1.65, "mean_absolute_difference_as_percent_of_the_mean_size": 3.0, "mean_absolute_difference_in_changes_between_members_as_percent_of_their_mean_size": 7.7}, "ωB97M(2) against ωB97M-V": {"on_each_member's_sign": {"agree": 15, "disagree": 0}, "on_each_pair's_order": {"agree": 95, "disagree": 0, "too_close_to_tell": 10}, "mean_difference": 2.22, "mean_absolute_difference_as_percent_of_the_mean_size": 2.9, "mean_absolute_difference_in_changes_between_members_as_percent_of_their_mean_size": 3.6}, "CCSD(T) against ωB97M-V": {"on_each_member's_sign": {"agree": 15, "disagree": 0}, "on_each_pair's_order": {"agree": 95, "disagree": 0, "too_close_to_tell": 10}, "mean_difference": 0.3, "mean_absolute_difference_as_percent_of_the_mean_size": 1.8, "mean_absolute_difference_in_changes_between_members_as_percent_of_their_mean_size": 5.8}}}, {"quantity": "the length of the bond that breaks, in Å", "methods_and_checks": ["Relaxed in PBE0-D3(BJ), in the DFT code. On 33 measured gas-phase bond lengths, PBE0-D3(BJ) is off by a mean of 0.009 Å (0.5%), and passes the marks that were set beforehand."], "members": [{"member": "HfF4(CO) (L = CO, carbonyl)", "PBE0-D3(BJ)": 2.683}, {"member": "HfF4(PH3) (L = PH3, phosphine)", "PBE0-D3(BJ)": 2.951}, {"member": "HfF4(PMe3) (L = PMe3, trimethylphosphine)", "PBE0-D3(BJ)": 2.837}, {"member": "HfF4(AsH3) (L = AsH3, arsine)", "PBE0-D3(BJ)": 3.067}, {"member": "HfF4(NH3) (L = NH3, ammine)", "PBE0-D3(BJ)": 2.424}, {"member": "HfF4(NH2Me) (L = NH2Me, methylamine)", "PBE0-D3(BJ)": 2.406}, {"member": "HfF4(NHMe2) (L = NHMe2, dimethylamine)", "PBE0-D3(BJ)": 2.413}, {"member": "HfF4(NMe3) (L = NMe3, trimethylamine)", "PBE0-D3(BJ)": 2.432}, {"member": "HfF4(py) (L = py, pyridine)", "PBE0-D3(BJ)": 2.411}, {"member": "HfF4(NCMe) (L = NCMe, acetonitrile)", "PBE0-D3(BJ)": 2.408}, {"member": "HfF4(OH2) (L = OH2, aqua)", "PBE0-D3(BJ)": 2.363}, {"member": "HfF4(OMe2) (L = OMe2, dimethyl ether)", "PBE0-D3(BJ)": 2.342}, {"member": "HfF4(thf) (L = thf, tetrahydrofuran)", "PBE0-D3(BJ)": 2.298}, {"member": "HfF4(SMe2) (L = SMe2, dimethyl sulfide)", "PBE0-D3(BJ)": 2.816}]}]}